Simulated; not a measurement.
{"step": "SiH4* + Br* → SiH3* + HBr*", "face": "TaSi₂(10-12)", "about": "Part of a network of reactions for the thermal atomic layer deposition of TaSi2 on itself. The slab was cut from the crystal at rev-vdW-DF2's lattice (a = 4.800, c = 6.586 Å), and is 7.6 Å thick, with its lowest 52% of atoms held and Si outermost. In rev-vdW-DF2 it had the lowest surface energy of 24 endings of 6 low-index faces that aren't polar, each in its smallest cell, at chemical potentials midway between those of the film's equilibria with its two neighbouring solids. In rev-vdW-DF2's tests of this slab with Cl, CO and an adatom, a finer k-mesh than the energies' moved an energy of adsorption by up to 0.009 eV (0.6%), a wider cell (where the site was the same) by 0.01 eV (0.7%), and more held layers by 0.06 eV (3.8%), where the percentages are of those energies' mean size.", "method": "Plane-wave PAW DFT in our DFT code. rev-vdW-DF2 made the structures and vibrations, from starts that learned potentials proposed, and r²SCAN+rVV10, optB88-vdW and RPBE are single points on those structures. optB88-vdW is close kin to rev-vdW-DF2, so their agreement shows little, and RPBE has no dispersion, so it binds large fragments too weakly. A star marks what is adsorbed. Each fragment is alone in its cell on a clean face, where a film that grows is crowded and rough. Energies are electronic, with no zero-point energy unless they say so. The slab is Ta27Si60, with its lowest 45 atoms held, in a cell of 1.53 nm² by 25 Å, with a dipole correction. Its k-mesh is 2×2 shifted for structures and 3×3 shifted for energies, which are extrapolated from a Gaussian smearing of 0.2 eV. Each energy had a search for lower electronic states. rev-vdW-DF2's also tested for a magnet, and the other methods have spin only where it found one. Wavenumbers are with the slab held still, so by the reduced mass the stretch of a bond to one of its atoms is too low, by up to about half where that atom is much the lighter. Reactants and products are each at their lowest found, and apart, from runs that aren't among those timed here. For a metal complex that any cycle doses, a whole silane, H2, O2, O3 and N2O, that is only among the forms in which it lands from the gas. Atoms count as bonded within 1.22 times the sum of their covalent radii plus 0.1 Å, and hollows of different stacking aren't told apart.", "search": "The learned potential PET-MAD began 18 scans and 40 guesses with the bonds half made, and refined the lowest, which it also tried at 24 other places. Another learned potential climbed from 32 copies of the lowest tops. DFT tried 2 of the lowest paths, and a lower one may exist. Moves between sites and conformers are taken to be faster than the step. One calculator jumped between all these structures, which is the likely cause of any warning on its trajectory's energy.", "known_errors": ["Against 15 barriers of small molecules on Ru, Rh, Ir and NiAl, derived from measurements (three are those of functionals that match molecular beams, one of them RPBE), the mean absolute error was 0.41 eV (46% of the mean size) in rev-vdW-DF2, 0.50 (55%) in r²SCAN+rVV10, 0.35 (39%) in optB88-vdW and 0.16 (18%) in RPBE. On average rev-vdW-DF2 put the 7 from the gas 0.56 eV (77%) too low, the 5 splittings on the surface 0.29 eV (31%) too low and the 3 recombinations 0.28 eV (22%) too high. In rev-vdW-DF2, 29 differences between them of over 0.2 eV (0.87 on average) were 58% off, and 86% had the right sign. So rev-vdW-DF2 missed our pass mark (0.2 eV and 25%, with differences under 50% off and 85% right in sign). RPBE met it. Trends between faces are barely tested. No measured case had a halogen, a precursor or a large ligand, or was on Mo or a silicide.", "A random 162 steps were searched again on PET-MAD alone, about three times as hard and from another seed. In rev-vdW-DF2 its top was over 0.1 eV lower (about 14% of a typical barrier) in 24, and that much higher in 11. Only 10 of the lower ones were converged saddles that lead to the products, and those were at most 0.5 eV lower.", "As a test of the program alone, VASP made r²SCAN+rVV10 single points on the same structures for 1099 steps of smaller fragments without spin. Its barriers differed from our DFT code's by a mean 0.004 eV (0.6% of their mean size), and by at most 0.03."], "outcome": "On the lowest proposed path DFT couldn't converge this step's saddle, so the barrier is only an estimate, which may be too high or too low. The top is no stationary point: DFT relaxed it with its reacting coordinates held where PET-MAD's path was highest, and with springs on any other bond within the adsorbate that was about to part. ", "reaction_energy_eV": {"rev-vdW-DF2": 1.12, "r²SCAN+rVV10": 1.25, "optB88-vdW": 1.0, "RPBE": 0.88, "range": "0.37 eV, 35% of their mean size (0.25 eV without RPBE)", "signs": "agree"}, "in_rev-vdW-DF2": {"apart": {"SiH4*": "Si to 1 Si and 2 Ta; H to 1 Ta (×2)", "Br*": "Br to 1 Si and 1 Ta", "HBr*": "no bond to the slab", "SiH3*": "Si to 1 Si and 1 Ta; H to 1 Ta"}, "at_the_top": {"bonds_to_the_slab_Å": {"Si1–Ta(s)": [2.68, 2.83], "Si1–Si(s)": [2.71], "H5–Ta(s)": [1.92]}, "own_bonds_Å": {"Si1–H2": 1.5, "Si1–H4": 1.51, "Si1–H5": 1.66, "H3–Br6": 1.64}, "bader_charge_e": -0.64, "bader_charges_e": {"Si1": 1.52, "H2": -0.62, "H3": 0.02, "H4": -0.64, "H5": -0.6, "Br6": -0.33}, "work_function_eV": {"clean": 4.94, "with_it": 5.09}, "d_band_centre_of_the_bonded_atoms_when_clean_eV": 0.62, "largest_move_of_a_slab_atom_Å": 0.13, "wavenumbers_cm-1": "344i 18 53 121 164 249 308 415 448 452 585 673 725 901 1248 1464 2041 2073", "structure_Å": "Si1 0.00 0.00 1.27; H2 0.90 0.57 2.33; H3 -0.62 1.96 1.06; H4 -1.18 -0.57 2.02; H5 0.90 -1.40 1.19; Br6 -1.03 3.10 2.16; Ta(s) -0.18 1.16 -1.14; Ta(s) 1.16 -1.68 -0.69; Si(s) 2.24 0.76 -0.04"}}, "run_times": ["a search for a fragment's poses with the learned potential PET-MAD (92 atoms): 251 s on 16 vCPUs (AMD EPYC).", "a search for a step's saddles with the learned potential PET-MAD (93 atoms): 1,986 s on 16 vCPUs (AMD EPYC).", "rev-vdW-DF2 search for a saddle and its ends in our DFT code, with the learned potential PET-MAD choosing the steps, 2 runs (93 atoms): 1,275 to 6,578 s each on 16 vCPUs (AMD EPYC).", "rev-vdW-DF2 relaxation of a slab in our DFT code (87 atoms): 36 s on 16 vCPUs (AMD EPYC).", "rev-vdW-DF2 single point on a slab in our DFT code, with a search for lower electronic states, 3 runs (87 to 93 atoms): 24 to 336 s each on 16 vCPUs (AMD EPYC).", "r²SCAN+rVV10 single point on a slab in our DFT code, with a search for lower electronic states, 2 runs (87 to 93 atoms): 135 to 223 s each on 16 vCPUs (AMD EPYC).", "optB88-vdW single point on a slab in our DFT code, with a search for lower electronic states, 2 runs (87 to 93 atoms): 43 to 57 s each on 16 vCPUs (AMD EPYC).", "RPBE single point on a slab in our DFT code, with a search for lower electronic states, 2 runs (87 to 93 atoms): 48 to 70 s each on 16 vCPUs (AMD EPYC).", "searches for saddles and their ends with a learned potential, and not DFT (93 atoms): 31 s on one shared H100.", "rev-vdW-DF2 force constants of an adsorbate by finite differences in our DFT code (93 atoms): 706 s on 16 vCPUs (AMD EPYC)."]}